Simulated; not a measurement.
{"material": "amorphous SiO₂/largely crystalline HfO₂ with an oxide layer of 75% Sc and 25% Ge", "family": "dipole layers between amorphous silica and largely crystalline hafnia", "design": {"dopant": "Ge", "codopant": "Sc", "share": 75}, "added_cations_1e14_per_cm2": {"Ge": 1.81, "Sc": 5.44}, "method": "Learned potentials made this structure. NEP89 quenched the two films, and PET-MAD relaxed them, and then, with every mass set to 25 u, melted the middle of the stack at 5000 K, held it at 3200 K for 4.5 ps, cooled it to 1400 K in 9 ps and then to 100 K, and relaxed it. r²SCAN at 500 eV (PAW, Γ point, dipole correction) then relaxed it for up to 12 steps, towards 0.12 eV/Å. Atoms tagged 0 stayed where the potentials put them, and those tagged 2 moved as one body. The undoped stacks' and crystalline oxides' values were calculated beforehand in the DFT code, with the same PAW files. A threshold shift is the vacuum step of a blank, which is the same stack with a layer of HfO₂, less this stack's.", "check_against_measurements": "This method missed its check: for six elements, differences between mean shifts were 0.32 V off, where 0.25 was allowed and predicting no change gives 0.44. That supports a large change's direction, and not its size. The other quantities are unchecked. No measured shift was compared for Ge. Measured with Sc alone, in other stacks: −0.05 V for a whole film of its oxide, with fixed charge taken out (Adachi et al., ECS Transactions 11(4), 157, 2007).", "limits": "There is no silicon channel, gate metal or fixed charge, and the layer was put at the interface by hand. The potentials have no explicit long-range electrostatics. PET-MAD's energies favour large dipoles more than r²SCAN's do, so it probably exaggerates differences between layers. The slab's free faces can set its gap. The melt's height is fixed by an assumed volume for each oxide, which the added thickness mostly repeats.", "note": "This is one small glass. Its step scatters from glass to glass by 0.6 to 1.2 V, depending on the layer, so only the mean of many is a prediction. A state's shares are as the DFT code divides it among the atoms, and another division would give other shares.", "zero_of_the_shifts": "The blank only adds HfO₂ to HfO₂, which should shift nothing, yet its vacuum step lies 0.26 ± 0.05 V from that of the stack with no layer, for an unknown cause. So the zero of these shifts is unsure by about that much, and those from the blank were mostly more negative than the measured ones. This layer's mean shift is negative from the blank and positive from the stack with no layer, so the calculation doesn't show which way it moves a threshold.", "threshold_shift_of_all_cells_V": {"mean": -0.05, "standard_error": 0.074, "cells": 128, "mean_from_the_stack_with_no_layer": 0.215}, "r2SCAN": {"vacuum_step_hafnia_less_silica_eV": -1.028, "slab_gap_eV": 4.257, "highest_filled_state_shares": {"Si": 0.0, "O": 0.95, "Hf": 0.02, "Ge": 0.0, "Sc": 0.02}, "lowest_empty_state_shares": {"Si": 0.01, "O": 0.27, "Hf": 0.03, "Ge": 0.04, "Sc": 0.66}, "threshold_shift_V": -0.512, "largest_force_left_eV_per_angstrom": 0.11, "dopants": {"Ge": {"effective_coordination_number": 3.95, "oxygen_bond_angstrom": 1.756, "share_of_its_oxygens_on_Si": 0.0, "share_of_its_oxygens_on_Hf": 0.62}, "Sc": {"effective_coordination_number": 4.73, "oxygen_bond_angstrom": 2.056, "share_of_its_oxygens_on_Si": 0.39, "share_of_its_oxygens_on_Hf": 0.57}}, "Si_O_Si_bridges": 44, "oxygens_on_one_Si": 8, "O_O_bonds": 0}, "structure_from_the_learned_potentials": {"cell_angstrom": [10.5, 10.5, 29.0], "elements": "Si O Si O O O O Si Si Si O Si Si O O O O O Si O O O Si Si O O Si O O Si Si O Si O O O O O Si O O Si O O O O O Si Si O O O O Si Si O O O O O O Si Si O O O O Si O Si O O O Hf Hf O Hf Hf O Hf Hf O O O O O O O O O Hf Hf Hf O O O O O O O Hf Hf Hf Hf O O O O Hf O O O Hf O O Hf O O O O O Hf O O O O O Hf O O O O Hf O Hf Hf Hf Hf O O O O O Hf O O O O Ge O O O Ge O Sc O O Sc O Sc Sc Sc Sc O O", "tags": "111110010000110110011101010101100001001110000101001011000001110010111011222111211211211111222111121211121212111112122212112122121112111112111221111111111111111111111", "positions_angstrom": [[6.146, 6.047, 9.51], [2.917, 9.439, 11.949], [1.705, 4.396, 10.697], [3.503, 1.346, 12.065], [7.196, 0.31, 9.771], [4.228, 0.771, 6.015], [3.615, 0.023, 8.369], [9.901, 6.223, 10.042], [8.544, 1.323, 6.13], [1.654, 8.799, 6.635], [7.317, 7.693, 6.112], [6.32, 3.353, 6.167], [6.161, 7.534, 12.056], [7.414, 2.882, 10.01], [10.498, 6.438, 8.556], [4.52, 7.325, 12.343], [9.291, 7.638, 10.53], [3.289, 8.769, 6.466], [4.272, 9.977, 6.984], [6.604, 6.348, 11.03], [1.087, 0.895, 12.779], [1.925, 9.532, 14.994], [1.027, 1.058, 5.846], [6.035, 3.018, 9.201], [3.034, 5.487, 8.032], [4.945, 2.048, 9.917], [7.544, 6.204, 6.754], [2.633, 7.463, 10.275], [8.376, 9.32, 7.995], [4.965, 1.839, 11.508], [8.504, 3.674, 10.894], [3.107, 3.1, 7.141], [0.102, 6.146, 6.976], [7.594, 2.522, 5.582], [7.888, 10.376, 5.715], [9.83, 2.776, 10.97], [9.104, 5.886, 6.447], [1.35, 9.315, 8.177], [2.204, 0.362, 11.696], [9.758, 10.248, 9.907], [0.599, 5.583, 10.947], [2.081, 4.222, 7.676], [1.308, 1.248, 7.452], [0.946, 4.78, 6.669], [2.177, 1.953, 5.068], [1.759, 3.55, 12.106], [8.712, 1.345, 7.775], [6.953, 10.215, 11.256], [7.343, 9.203, 6.715], [6.665, 4.953, 6.174], [5.061, 3.241, 12.286], [1.139, 9.95, 5.588], [6.144, 0.873, 12.056], [3.388, 6.232, 9.456], [8.544, 0.18, 8.899], [5.803, 9.532, 7.107], [6.145, 2.661, 7.645], [0.892, 7.412, 6.326], [7.179, 6.339, 8.333], [8.759, 5.074, 10.106], [1.481, 3.772, 9.174], [9.632, 9.131, 11.127], [2.012, 0.276, 8.563], [4.918, 3.121, 5.33], [3.194, 5.066, 10.596], [10.025, 1.533, 5.486], [1.829, 0.643, 10.139], [3.009, 7.84, 11.816], [5.597, 4.544, 9.359], [3.613, 2.255, 5.841], [4.822, 6.926, 9.227], [8.358, 9.801, 11.939], [1.996, 9.679, 22.083], [9.002, 8.008, 23.214], [0.263, 5.571, 21.605], [9.054, 4.508, 17.288], [9.02, 2.688, 20.989], [0.526, 0.575, 15.043], [9.011, 4.581, 22.111], [7.341, 5.545, 17.714], [3.558, 0.827, 18.646], [7.253, 6.762, 23.341], [3.77, 3.641, 20.569], [7.306, 1.132, 20.809], [5.5, 1.615, 22.788], [7.12, 7.673, 13.317], [7.273, 6.28, 19.654], [5.686, 7.065, 17.732], [1.862, 1.864, 19.137], [7.2, 6.412, 15.821], [3.743, 0.28, 22.62], [7.244, 0.279, 22.632], [5.499, 8.016, 23.207], [0.423, 8.982, 19.76], [3.62, 2.708, 17.294], [10.457, 1.166, 16.859], [3.715, 6.458, 19.735], [3.754, 9.202, 23.924], [3.812, 9.076, 19.21], [9.003, 1.611, 22.804], [0.286, 0.448, 18.827], [8.949, 2.592, 16.586], [5.642, 2.343, 16.685], [3.763, 5.574, 21.604], [1.096, 4.264, 16.903], [2.002, 1.615, 22.786], [0.354, 6.338, 19.509], [1.991, 7.109, 21.407], [5.357, 7.837, 19.535], [3.774, 1.091, 20.769], [7.393, 1.288, 16.989], [7.014, 9.042, 19.547], [2.002, 2.701, 21.013], [5.513, 4.588, 22.101], [1.806, 7.329, 17.417], [0.242, 0.277, 22.631], [5.493, 7.108, 21.401], [3.752, 6.76, 23.344], [3.002, 4.534, 14.91], [0.248, 9.197, 23.932], [0.13, 1.09, 20.813], [7.433, 0.51, 18.862], [7.242, 9.2, 23.932], [2.079, 2.119, 15.034], [2.012, 4.585, 22.102], [0.253, 6.757, 23.35], [7.25, 3.651, 20.558], [7.268, 5.572, 21.603], [0.254, 3.675, 20.608], [4.398, 0.155, 16.899], [5.54, 1.608, 18.91], [5.501, 9.68, 22.072], [6.471, 3.754, 13.757], [9.06, 9.869, 18.472], [0.177, 6.082, 17.139], [9.04, 8.063, 19.488], [5.504, 2.662, 20.967], [1.998, 8.011, 23.212], [1.938, 10.154, 17.886], [6.95, 9.052, 15.888], [9.014, 1.952, 18.932], [9.005, 7.104, 21.406], [8.996, 9.675, 22.086], [2.016, 7.736, 19.396], [10.284, 6.882, 15.28], [9.785, 9.533, 14.665], [7.379, 3.208, 15.428], [2.243, 7.087, 13.055], [2.429, 3.424, 16.234], [4.304, 7.704, 15.492], [5.52, 5.387, 13.952], [6.05, 8.898, 11.166], [5.955, 7.67, 16.097], [8.995, 7.114, 17.764], [0.75, 8.184, 14.014], [9.813, 2.223, 14.619], [8.046, 3.84, 12.453], [0.014, 2.64, 12.746], [4.981, 2.568, 14.758], [3.343, 2.928, 13.598], [8.35, 8.055, 14.891], [3.087, 9.173, 16.553], [3.828, 6.242, 14.173], [6.13, 4.027, 17.599], [0.328, 8.872, 12.136]]}, "structure_after_r2SCAN": {"cell_angstrom": [10.5, 10.5, 29.0], "elements": "Si O Si O O O O Si Si Si O Si Si O O O O O Si O O O Si Si O O Si O O Si Si O Si O O O O O Si O O Si O O O O O Si Si O O O O Si Si O O O O O O Si Si O O O O Si O Si O O O Hf Hf O Hf Hf O Hf Hf O O O O O O O O O Hf Hf Hf O O O O O O O Hf Hf Hf Hf O O O O Hf O O O Hf O O Hf O O O O O Hf O O O O O Hf O O O O Hf O Hf Hf Hf Hf O O O O O Hf O O O O Ge O O O Ge O Sc O O Sc O Sc Sc Sc Sc O O", "tags": "111110010000110110011101010101100001001110000101001011000001110010111011222111211211211111222111121211121212111112122212112122121112111112111221111111111111111111111", "positions_angstrom": [[6.092, 6.046, 9.464], [2.839, 9.537, 11.876], [1.669, 4.466, 10.666], [3.412, 1.43, 12.039], [7.191, 0.368, 9.738], [4.228, 0.771, 6.015], [3.615, 0.023, 8.369], [9.847, 6.243, 10.016], [8.544, 1.323, 6.13], [1.654, 8.799, 6.635], [7.317, 7.693, 6.112], [6.32, 3.353, 6.167], [6.094, 7.556, 11.949], [7.294, 2.928, 10.05], [10.498, 6.438, 8.556], [4.445, 7.438, 12.208], [9.213, 7.645, 10.508], [3.289, 8.769, 6.466], [4.272, 9.977, 6.984], [6.525, 6.297, 11.001], [0.942, 0.987, 12.668], [1.837, 9.69, 14.814], [1.027, 1.058, 5.846], [5.95, 3.033, 9.185], [3.034, 5.487, 8.032], [4.857, 2.038, 9.855], [7.544, 6.204, 6.754], [2.573, 7.546, 10.169], [8.376, 9.32, 7.995], [4.894, 1.826, 11.448], [8.482, 3.684, 10.81], [3.107, 3.1, 7.141], [0.102, 6.146, 6.976], [7.594, 2.522, 5.582], [7.888, 10.376, 5.715], [9.796, 2.77, 10.823], [9.104, 5.886, 6.447], [1.35, 9.315, 8.177], [2.11, 0.458, 11.656], [9.756, 10.25, 9.888], [0.531, 5.614, 10.943], [2.081, 4.222, 7.676], [1.308, 1.248, 7.452], [0.946, 4.78, 6.669], [2.177, 1.953, 5.068], [1.71, 3.613, 12.053], [8.712, 1.345, 7.775], [6.902, 10.206, 11.185], [7.343, 9.203, 6.715], [6.665, 4.953, 6.174], [5.081, 3.252, 12.153], [1.139, 9.95, 5.588], [6.01, 0.792, 11.992], [3.356, 6.293, 9.42], [8.544, 0.18, 8.899], [5.803, 9.532, 7.107], [6.145, 2.661, 7.645], [0.892, 7.412, 6.326], [7.179, 6.339, 8.333], [8.719, 5.083, 10.03], [1.475, 3.801, 9.168], [9.572, 9.141, 11.093], [2.012, 0.276, 8.563], [4.918, 3.121, 5.33], [3.146, 5.168, 10.6], [10.025, 1.533, 5.486], [1.787, 0.726, 10.096], [2.931, 7.942, 11.71], [5.498, 4.563, 9.274], [3.613, 2.255, 5.841], [4.796, 6.966, 9.183], [8.304, 9.828, 11.895], [1.871, 9.881, 21.803], [8.877, 8.209, 22.933], [0.138, 5.773, 21.325], [8.94, 4.715, 17.183], [8.895, 2.896, 20.716], [0.41, 0.688, 14.861], [8.886, 4.783, 21.831], [7.215, 5.739, 17.479], [3.435, 0.994, 18.405], [7.127, 6.964, 23.061], [3.644, 3.848, 20.289], [7.188, 1.349, 20.533], [5.375, 1.817, 22.508], [7.023, 7.768, 13.215], [7.16, 6.526, 19.387], [5.544, 7.273, 17.469], [1.737, 2.029, 18.872], [7.063, 6.556, 15.598], [3.618, 0.482, 22.34], [7.119, 0.481, 22.352], [5.374, 8.218, 22.927], [0.246, 9.141, 19.542], [3.504, 2.853, 17.085], [10.394, 1.323, 16.675], [3.582, 6.664, 19.461], [3.629, 9.404, 23.643], [3.703, 9.28, 19.022], [8.877, 1.813, 22.524], [0.177, 0.594, 18.601], [8.9, 2.788, 16.454], [5.563, 2.603, 16.541], [3.637, 5.776, 21.324], [0.9, 4.353, 16.681], [1.876, 1.817, 22.506], [0.253, 6.502, 19.211], [1.866, 7.31, 21.127], [5.225, 8.023, 19.27], [3.662, 1.305, 20.499], [7.295, 1.498, 16.743], [6.867, 9.253, 19.284], [1.877, 2.904, 20.737], [5.388, 4.79, 21.82], [1.717, 7.481, 17.169], [0.116, 0.479, 22.35], [5.368, 7.31, 21.121], [3.627, 6.962, 23.064], [2.933, 4.674, 14.79], [0.123, 9.399, 23.652], [-0.002, 1.306, 20.547], [7.304, 0.699, 18.6], [7.116, 9.402, 23.652], [1.972, 2.271, 14.833], [1.886, 4.787, 21.822], [0.128, 6.958, 23.07], [7.126, 3.87, 20.275], [7.142, 5.774, 21.323], [0.13, 3.88, 20.327], [4.272, 0.273, 16.691], [5.424, 1.801, 18.649], [5.376, 9.882, 21.791], [6.452, 3.889, 13.613], [8.926, 10.076, 18.226], [0.057, 6.221, 17.014], [8.848, 8.272, 19.216], [5.379, 2.876, 20.699], [1.873, 8.213, 22.932], [1.828, 10.225, 17.734], [6.911, 9.223, 15.722], [8.89, 2.163, 18.659], [8.88, 7.306, 21.125], [8.871, 9.877, 21.806], [1.895, 7.983, 19.127], [10.166, 6.969, 15.113], [9.718, 9.622, 14.54], [7.321, 3.535, 15.343], [2.175, 7.174, 12.942], [2.283, 3.558, 16.054], [4.233, 7.9, 15.224], [5.425, 5.48, 13.699], [6.072, 8.86, 10.966], [5.87, 7.874, 15.846], [8.869, 7.347, 17.479], [0.69, 8.262, 13.93], [9.674, 2.336, 14.482], [8.145, 3.862, 12.404], [-0.105, 2.794, 12.651], [4.962, 2.741, 14.611], [3.312, 3.076, 13.474], [8.309, 8.151, 14.776], [3.007, 9.3, 16.337], [3.758, 6.358, 14.019], [5.936, 4.284, 17.464], [0.297, 8.907, 12.059]]}, "run_times": ["melt and quench of 2 cells with the learned potential PET-MAD, 64 runs (165 atoms): 1,991 to 5,880 s each on 4 vCPUs (AMD EPYC, Intel Xeon).", "r²SCAN relaxation, 128 runs (165 atoms): 129 to 1,307 s each on 16 vCPUs (AMD EPYC, Intel Xeon).", "HSE06 single point, 4 runs (165 atoms): 437 to 1,139 s each on 16 vCPUs (AMD EPYC, Intel Xeon)."]}